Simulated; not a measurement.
{"film": "Co", "face": "Co(0001)", "precursor": "Co(acac)2", "co_reactants": ["(CH3)2NNH2"], "abbreviations": {"Hacac": "acetylacetone (enol), C5H8O2", "acac": "acetylacetonate, C5H7O2"}, "about": "A calculated cycle of thermal atomic layer deposition (ALD), in growth on one face of the film itself, so it says nothing of nucleation on another material. Its values are calculated, and use a measurement only where they say so. The precursor and the process may never have been tried, and volatility wasn't calculated. * marks an adsorbed species, (g) a gas and (s) a solid. Formulas show which atoms are joined, and no multiple bonds.", "caveat": "In rev-vdW-DF2's tests of this slab with Cl, CO and an adatom, a finer k-mesh than the energies' moved an energy of adsorption by up to 0.02 eV (1.2%), a wider cell (where the site was the same) by 0.01 eV (0.7%), and more held layers by 0.02 eV (0.9%), where the percentages are of those energies' mean size. r²SCAN+rVV10 makes the clean slab a stronger magnet than rev-vdW-DF2 does (1.80 μB an atom against 1.67), and can stand apart on it: counted from CH₄ and H₂, it puts a C atom 0.67 eV higher, against at most 0.13 on the pure metals without spin.", "series": ["Thermal ALD on Co(0001) with (CH3)2NNH2, in which the metal's precursor changes", "Thermal ALD on Co(0001) from Co(acac)2, in which the co-reactant changes", "Thermal ALD from Co(acac)2 and (CH3)2NNH2, in which the film or its face changes"], "conditions": "Co(acac)2 at 10 Pa for 2 s, then (CH3)2NNH2 at 100 Pa for 10 s, each followed by 5 s in vacuum.", "method": {"slab": "The slab was cut from the crystal at rev-vdW-DF2's lattice (a = 2.478, c = 4.003 Å), and is 6.0 Å thick, with its lowest 50% of atoms held. It's a magnet in rev-vdW-DF2, with up to 1.7 μB on an atom, and the learned potentials that proposed its structures take no spin.", "dft": "Plane-wave PAW DFT in our DFT code. Each adsorbed fragment and each step was calculated alone on a slab about 11 to 14 Å wide. Learned potentials proposed poses and paths, and rev-vdW-DF2 gave the structures and the adsorbates' harmonic vibrations. r²SCAN+rVV10, optB88-vdW and RPBE are single points on those. optB88-vdW is close kin to rev-vdW-DF2, so their agreement shows little. RPBE has no dispersion, and can leave a molecule unbound on those structures, which acts as a false barrier to its landing, so its kinetics means little for bulky precursors.", "network": "The steps were listed by rule: the loss of each ligand, the scissions of small fragments, chosen transfers of H and of ligands, and the ways to volatile products. A step outside that list may be faster. A metal complex or silane that any of our cycles doses is taken only in the pose in which it lands, even where a step makes it on the face. Some have a form that is lower by 0.2 to about 2 eV, so such a step can be far too slow. A larger ligand breaks down only by the one or two routes that a rough search with the learned potential PET-MAD found easiest, and takes H in one order. That choice matters: for one Ru precursor, adding other cycles' carbon fragments cut the growth 7 to 600 times, and the precursor's own deposition thousands of times.", "rates": "Harmonic transition-state theory, on the adsorbates' own modes less a saddle's lowest, with those under 50 cm⁻¹ raised to that, and ideal gases with their full entropy. There's no tunnelling, and equivalent paths count once. Diffusion and a molecule's landing in its adsorbed state are assumed to have no barrier. An atom joins or leaves a solid, with no barrier, as a bare adatom. On a flat face a lone one usually lies well above the solid, so the last ligand may leave more easily at a real step or island. A metal atom can also do so with one of the face's O, as at a kink, and in a further run with one halogen. Either can give etching, which may or may not be real. Where DFT's layers of a compound film's own elements, or of Al or Zn, gather into islands, atoms also pass straight between those and the solids, which can speed etching as well as growth, though a step's values are a lone adatom's. Other atoms first have to leave theirs.", "simulation": "Our own mean-field rate equations, with 15 sites a nm² and nothing fitted to measurements, ran from the clean face for up to 100 cycles. Residues can go on building up for thousands, so even a growth that isn't marked as still changing may later fall, or stop. By-products never return, one with a metal, Si or B but no C or H leaves no faster than its vapour pressure in that functional allows (where it isn't also a reactant, and the calculated solids and 100 Pa of O2 can make it up; RPBE's is often many powers of ten above the others', and can give false etching), and the face keeps its structure. In a cycle, residues stay on top and block the face, and a solid that their chemical potentials favour is only noted. The precursor was also run by itself, on the steps that all its cycles on this face share, and once more with its metal's carbides, nitrides, oxides and phosphides free to grow and one atomic layer of the film within reach. Any carbon of its own can also become graphite, with no barrier, in a third such run, and in no other. In those three its own O, and its N except on a nitride, are crowded as its other fragments are. No other solid has a surface of its own, so the model can miss the growth of an oxide that ends a real window. The cycles ended sooner only where they repeated exactly, or were very slow to integrate. Any others are marked as still changing if their deposit varied by over 5% plus 0.005 atoms a nm² in the last 30, unless they swing. A swing's mean can depend on the time steps. Bare foreign adatoms that are under 1e-20 a site name no solid, unless the face also holds islands of them, or bare carbon chains.", "crowding": "A fragment's binding weakens as in DFT's layers of it, or of one with the same two or more atoms other than H, and steeply beyond the densest, which a small cell can make too sharp for a large ligand. Any other, and NH3, is raised by the layer's spreading pressure times its van der Waals footprint, and if it's volatile by at most its binding. Any attraction in DFT's layers is left out, unless single atoms gather into islands. A gas with a calculated vapour pressure counts as volatile above 1e-4 Pa, a sharp switch that can itself start or stop the growth. Only this cycle's own layers lend their curves, so another cycle on this face may crowd the same fragment differently. A molecule that may lie on top of the layer takes almost no room, so one that evaporates slowly can pile up past a layer. A metal complex's saddle is raised as its reactants are, and any other by the mean of its two sides. There are no hydrogen bonds between unlike species, so NH3 and H2O are hindered too much. In 5678 of our rev-vdW-DF2 calculations of a fragment or a saddle in a layer of another, made after this rule was chosen, the mean rise was 0.52 eV, and 0.80 eV by this rule, whose mean error was 0.50 eV (77% of the rises' mean size). 40% of those layers were of O, CO, Cl or F, and 75% on pure metals. A full layer can jam, since a step's products need their whole size in it, which can give a false lack of growth. Growth can be very sensitive to those sizes: making one residue 7% smaller cut one cycle's a hundredfold, and giving fragments that differ only in H their own sizes, in place of one, moved some onsets by over 200 K, in several functionals alike. The model also assumes that H crowds only H, that bare metal atoms crowd only each other, that a co-reactant's own O, N, halogen, Si, B, Al or Zn species crowd only each other (but for O beside a halide or oxide precursor), and that all the rest crowd each other. In DFT's layers those groups do crowd each other. The assumption stands in for a real layer's defects and for reactions on top of it, so the groups' amounts can add up to more than a real face holds. One further run has a single group. Where a layer was calculated in two cells, and its lone fragment binds more strongly in the wider one than in the narrower, that gain is left out, as is any smaller repulsion."}, "checks_against_measurements": ["This model missed our pass mark against published processes (70% of each outcome right, and temperatures within 50 K, better than guessing their median and 75% in order). So did an earlier version, whose cases guided its changes. It ran at its own doses, on flat faces, and is fitted to no case, but wasn't built blind to any. Growth counted, self-limited or not, at any temperature that the paper tried, unless one foreign solid stayed favoured. The figures are rev-vdW-DF2's. Its new cases are too few for a pass. Of 6 processes that grew the metal, it grew it in 3, but all of those are just old cases with one more dose. In 6 that grew an oxide or a nitride, it grew no metal, but nothing else either. For 7 precursors, its temperatures of decomposition were a mean 219 K from the published ones (42% of the absolute temperature; +162 K with its sign), or 120 K (23%; +40 K) if their carbon can become graphite, against 85 K for guessing their median. Many of the published ones are only upper bounds, and one is disputed. On the old cases, which are no test of the changes, it grew the metal in 19 of the 24 that did (RPBE in 4, and rev-vdW-DF2 in 2 if every adsorbate crowds every other), and wrongly in 3 of the 11 that didn't. It was off by 78 K (16%; +58 K) in 18 lowest reported temperatures of growth, against 47 K for guessing, and by 267 K (50%; +255 K) in 8 of decomposition, or 126 K (24%; +37 K) with graphite, against 86 K. Temperatures outside 50 to 650 °C count as those ends, and without graphite 9 of the 15 precursors didn't decompose below 650 °C. Most of the processes that grew the metal burn the ligands of Ru, Rh or Ir, and none confirms the model's growth from a chloride, or of a silicide or an aluminide.", "The model also missed our pass mark on published processes for Co, Cu, Ni, Pt, W and four nitrides, with no silicide or aluminide among them. They were listed beforehand, but the model was then changed after runs on closely related cycles, and a few weren't calculated. In rev-vdW-DF2 it grew the metal in 13 of 15 that did (7 if every adsorbate crowds every other, and 4 in RPBE), though two of those were only a Cu precursor's own decomposition. The count stayed at 13 until more of nitrogen's steps were added, which made it 14, but that came after these results had been seen, so the gain is no test. It grew the metal in just 2 of 12 more that had been set aside as poorer tests. It grew a conducting nitride in 2 of 10 that did, and only from 450 °C. Of 28 that gave an oxide, another nitride or nothing, it wrongly grew the conductor in 11 (4 with that crowding), and nothing in 14. With O₂ or O₃ as the only co-reactant, all 12 processes of Co, Cu, Ni and W really gave oxides, but it gave the metal in 7. It was off by a mean 122 K (23% of the absolute temperature; +89 K with its sign) in 11 lowest reported temperatures of growth, most of all on the nitrides, against 79 K for guessing their median. In 11 temperatures of decomposition, many only bounds and none on Cu or Ni, it was off by 264 K (51%; +264 K), or 135 K (26%; +84 K) with graphite, against 66 K. Those figures count as 650 °C the 2 that didn't grow below that, and the 7 that didn't decompose (1 with graphite).", "Against the tabulated enthalpies of 26 whole reactions of 12 precursors (halides, carbonyls and RuO₄), for each molecule of precursor, the mean absolute error was 1.57 eV (47% of the mean size) in rev-vdW-DF2, 1.59 (47%) in r²SCAN+rVV10, 1.94 (57%) in optB88-vdW and 1.76 (52%) in RPBE. Every one was too far uphill in every method, so the methods' spread doesn't show this error. VASP repeated three of them in all but RPBE, and was a further 0.05 to 0.36 eV uphill (2% to 13% of the error). In rev-vdW-DF2, 93 differences between them of over 0.3 eV (5.1 on average) were 15% off, and 95% had the right sign. So rev-vdW-DF2 missed our pass mark (0.5 eV and 15%). For 3 that burn two precursors' ligands, the mean absolute error was 5.53 eV (8.9% of the mean size) in rev-vdW-DF2, 4.46 (7.1%) in r²SCAN+rVV10, 5.67 (9.1%) in optB88-vdW and 4.88 (7.8%) in RPBE. So rev-vdW-DF2 missed our pass mark (the same).", "Against 15 barriers of small molecules on Ru, Rh, Ir and NiAl, derived from measurements (three are those of functionals that match molecular beams, one of them RPBE), the mean absolute error was 0.41 eV (46% of the mean size) in rev-vdW-DF2, 0.50 (55%) in r²SCAN+rVV10, 0.35 (39%) in optB88-vdW and 0.16 (18%) in RPBE. On average rev-vdW-DF2 put the 7 from the gas 0.56 eV (77%) too low, the 5 splittings on the surface 0.29 eV (31%) too low and the 3 recombinations 0.28 eV (22%) too high. In rev-vdW-DF2, 29 differences between them of over 0.2 eV (0.87 on average) were 58% off, and 86% had the right sign. So rev-vdW-DF2 missed our pass mark (0.2 eV and 25%, with differences under 50% off and 85% right in sign). RPBE met it. Trends between faces are barely tested. No measured case had a halogen, a precursor or a large ligand, or was on Mo or a silicide.", "Against 9 binding energies of H, O and small molecules on Ru, Rh and Ir, derived from measurements, the mean absolute error was 0.33 eV (29% of the mean size) in rev-vdW-DF2, 0.49 (43%) in r²SCAN+rVV10, 0.33 (29%) in optB88-vdW and 0.29 (25%) in RPBE. In rev-vdW-DF2, all of them were too strong. RPBE's error is mostly that of NH₃ and two alkanes, which it binds too weakly or not at all. In rev-vdW-DF2, 7 differences between them of over 0.2 eV (0.61 on average) were 25% off, and 100% had the right sign. So rev-vdW-DF2 missed our pass mark (0.2 eV and 25%, with differences under 50% off and 85% right in sign). Trends between faces are barely tested. No measured case had a halogen, a precursor or a large ligand, or was on Mo or a compound."], "this_network": {"fragments": 86, "steps": {"with a saddle": 131, "with no saddle on their lowest proposed path": 3, "with an estimated top": 4, "left out for want of a value": 1}, "layers": 17, "left_out": ["CH3NH2* → CH3* + NH2*"]}, "how_steps_are_given": "Each functional's list is the reaction energy and the barrier (electronic, in eV), and log10 of the rate constant per second at 200, 300 and 400 °C. All are for the bare face, and count from reactants that lie apart, so crowding changes them. A rate is the constant times each reactant's coverage, and a landing's is for one site at its dose's pressure. The bonds and the prefactor are rev-vdW-DF2's, and the prefactor goes with the electronic barrier at 300 °C. The lists of fastest steps rank only scissions, chosen transfers and desorption, and not additions or most other reverse steps, which may be faster.", "cycle": {"simulation": "rev-vdW-DF2's at 400 °C", "outcome": "no growth of Co, with solid C favoured", "route": "A closed route for one unit of film, which doesn't run at any useful rate. It's pieced together from the commonest steps in any of that simulation's cycles, with a preference for taking up a co-reactant and for ordinary by-products.", "net": {"reaction": "Co(acac)2(g) + 5/3 (CH3)2NNH2(g) → Co(s) + 5/3 CH3NCH2(g) + 5/3 HCN(g) + 4 CO(g) + 13/3 CH4(g)", "electronic energy, and free energy at 200, 300 and 400 °C with each gas at 1 bar, in eV": {"rev-vdW-DF2": [4.5, -3.02, -4.41, -5.78], "r²SCAN+rVV10": [5.45, -2.07, -3.46, -4.83], "optB88-vdW": [4.18, -3.34, -4.72, -6.1], "RPBE": [2.16, -5.36, -6.74, -8.11]}, "agreement": "The functionals agree on the sign at 300 °C, where they differ by up to 3.28 eV, or 68% of its mean size.", "by_other_methods": {"about": "Enthalpy at 298 K, partly from measurement. The gases and the solid's free atoms are in each method, in Gaussians, with rev-vdW-DF2's vibrations. The atoms condense by their elements' measured enthalpies of sublimation (CRC Handbook, 2000), and a compound forms from its elements in rev-vdW-DF2. It has no spin–orbit coupling, whose lowering of a heavy atom would put deposition further downhill. No rate or simulation uses it. Against the tabulated enthalpies of 12 reductions of gaseous halides and oxides by H₂, the mean absolute error was 0.46 eV (20% of the mean size) in ωB97M-V, 0.55 (23%) in ωB97M(2) and 0.35 (15%) in CCSD(T). So ωB97M-V missed our pass mark (0.5 eV and 15%). On the 26 reactions by which the slabs' methods were checked, the mean absolute error was 0.72 eV (21% of the mean size) in ωB97M-V, 0.85 (25%) in ωB97M(2) and 0.32 (9.4%) in CCSD(T). On the 3 that burn ligands, the mean absolute error was 1.68 eV (2.7% of the mean size) in ωB97M-V, 1.68 (2.7%) in ωB97M(2) and 0.32 (2.1%) in CCSD(T) (on the 1 that gave a value). No scored case had Rh or Ir. The double hybrid ωB97M(2) can break down on Ni and Co complexes: it gives 4.0 eV for Ni(CO)4 → Ni + 4 CO, over twice CCSD(T)'s 1.9. No scored case had Co.", "enthalpy_at_25_°C_eV": {"ωB97M-V": 2.47, "ωB97M(2)": 2.32}}}, "doses": [{"dose": "Co(acac)2", "sum": "Co(acac)2(g) + 10/3 CHCC* → Co(s) + 4 CO(g) + 13/3 CH4(g) + 35/3 C*", "steps": [{"step": "Co(acac)2(g) → Co(acac)2*", "rev-vdW-DF2": [-2.58, 0.0, 3.7, 3.7, 3.6], "r²SCAN+rVV10": [-2.63, 0.0, 3.7, 3.7, 3.6], "optB88-vdW": [-2.51, 0.0, 3.7, 3.7, 3.6], "RPBE": [1.26, 1.26, -17.5, -15.1, -13.5]}, {"step": "Co(acac)2* → Co(CH3C(O)CHC(CH2)O)(acac)* + H*", "rev-vdW-DF2": [-0.37, 0.32, 10.5, 10.9, 11.2], "r²SCAN+rVV10": [-0.37, 0.38, 9.9, 10.4, 10.7], "optB88-vdW": [-0.29, 0.43, 9.4, 10.0, 10.4], "RPBE": [-0.11, 0.6, 7.6, 8.5, 9.1], "bonds_at_the_saddle": "C–H 1.46 Å", "log10_prefactor": 13.7}, {"step": "Co(CH3C(O)CHC(CH2)O)(acac)* → Co(acac)* + CH3C(O)CHC(CH2)O*", "note": "Its lowest proposed path only rose, with no saddle, so the barrier is a lower bound for that path.", "rev-vdW-DF2": [0.42, 0.75, 6.0, 7.2, 8.1], "r²SCAN+rVV10": [0.27, 0.29, 10.9, 11.3, 11.6], "optB88-vdW": [0.57, 0.84, 5.0, 6.5, 7.5], "RPBE": [0.26, 0.73, 6.1, 7.4, 8.2], "log10_prefactor": 13.8}, {"step": "Co(acac)* → Co(CH3C(O)CHC(CH2)O)* + H*", "rev-vdW-DF2": [-0.4, 0.44, 9.1, 9.8, 10.3], "r²SCAN+rVV10": [-0.47, 0.38, 9.8, 10.4, 10.8], "optB88-vdW": [-0.26, 0.45, 9.0, 9.7, 10.2], "RPBE": [-0.11, 0.32, 10.4, 10.9, 11.2], "bonds_at_the_saddle": "C–H 1.44 Å", "log10_prefactor": 13.7}, {"step": "Co(CH3C(O)CHC(CH2)O)* → Co* + CH3C(O)CHC(CH2)O*", "rev-vdW-DF2": [0.38, 0.68, 4.9, 6.2, 7.1], "r²SCAN+rVV10": [0.38, 0.38, 8.3, 9.0, 9.5], "optB88-vdW": [0.34, 0.62, 5.5, 6.7, 7.5], "RPBE": [0.35, 0.68, 4.8, 6.1, 7.0], "bonds_at_the_saddle": "Co–O 2.65 Å", "log10_prefactor": 12.1}, {"step": "CH3C(O)CHC(CH2)O* → CH2C(O)CHC(CH2)O* + H*", "times": "2", "rev-vdW-DF2": [-0.13, 0.78, 6.0, 7.2, 8.1], "r²SCAN+rVV10": [-0.29, 0.96, 4.1, 5.7, 6.8], "optB88-vdW": [-0.01, 0.84, 5.4, 6.7, 7.7], "RPBE": [0.14, 0.9, 4.7, 6.2, 7.2], "bonds_at_the_saddle": "C–H 1.51 Å", "log10_prefactor": 14.1}, {"step": "CH2C(O)CHC(CH2)O* → CH2C(O)CHC(CH)O* + H*", "times": "2", "rev-vdW-DF2": [0.21, 0.79, 6.2, 7.5, 8.4], "r²SCAN+rVV10": [0.13, 0.98, 4.2, 5.8, 7.0], "optB88-vdW": [0.27, 0.86, 5.5, 6.9, 7.8], "RPBE": [0.32, 0.91, 4.9, 6.4, 7.5], "bonds_at_the_saddle": "C–H 1.76 Å", "log10_prefactor": 14.5}, {"step": "CH2C(O)CHC(CH)O* → CH2C(O)CHC(C)O* + H*", "times": "2", "rev-vdW-DF2": [0.07, 0.61, 7.7, 8.7, 9.4], "r²SCAN+rVV10": [0.25, 0.79, 5.8, 7.1, 8.0], "optB88-vdW": [0.12, 0.66, 7.1, 8.2, 9.0], "RPBE": [0.15, 0.7, 6.7, 7.8, 8.7], "bonds_at_the_saddle": "C–H 1.65 Å", "log10_prefactor": 14.0}, {"step": "CH2C(O)CHC(C)O* → CC(O)CHCO* + CH2*", "times": "2", "rev-vdW-DF2": [0.73, 0.98, 3.9, 5.6, 6.8], "r²SCAN+rVV10": [1.36, 1.36, -0.2, 2.2, 3.9], "optB88-vdW": [0.77, 1.02, 3.5, 5.2, 6.5], "RPBE": [0.57, 1.0, 3.7, 5.4, 6.6], "bonds_at_the_saddle": "C–C 2.04 Å", "log10_prefactor": 14.2}, {"step": "CC(O)CHCO* → OCCHCO* + C*", "times": "2", "rev-vdW-DF2": [-0.1, 0.62, 6.8, 7.9, 8.6], "r²SCAN+rVV10": [0.21, 0.81, 4.8, 6.2, 7.2], "optB88-vdW": [-0.12, 0.62, 6.8, 7.9, 8.6], "RPBE": [0.04, 0.74, 5.5, 6.8, 7.7], "bonds_at_the_saddle": "C–C 1.92 Å", "log10_prefactor": 13.3}, {"step": "OCCHCO* → CHCO* + CO*", "times": "2", "rev-vdW-DF2": [-0.78, 0.45, 9.2, 10.0, 10.6], "r²SCAN+rVV10": [-0.72, 0.51, 8.6, 9.5, 10.1], "optB88-vdW": [-0.73, 0.47, 8.9, 9.8, 10.4], "RPBE": [-0.91, 0.27, 11.1, 11.5, 11.9], "bonds_at_the_saddle": "C–C 1.73 Å", "log10_prefactor": 13.9}, {"step": "CHCO* → CO* + CH*", "times": "2", "rev-vdW-DF2": [-0.47, 0.44, 8.9, 9.7, 10.2], "r²SCAN+rVV10": [-0.01, 0.66, 6.5, 7.7, 8.5], "optB88-vdW": [-0.53, 0.42, 9.1, 9.8, 10.3], "RPBE": [-0.51, 0.37, 9.6, 10.3, 10.7], "bonds_at_the_saddle": "C–C 1.76 Å", "log10_prefactor": 13.5}, {"step": "CHCC* → C2* + CH*", "times": "10/3", "rev-vdW-DF2": [0.15, 1.06, 1.6, 3.6, 4.9], "r²SCAN+rVV10": [0.31, 1.14, 0.8, 2.8, 4.3], "optB88-vdW": [0.1, 1.03, 1.9, 3.8, 5.1], "RPBE": [0.17, 1.09, 1.3, 3.3, 4.7], "bonds_at_the_saddle": "C–C 2.19 Å", "log10_prefactor": 12.9}, {"step": "C2* → 2 C*", "times": "10/3", "rev-vdW-DF2": [0.29, 1.45, -2.0, 0.7, 2.5], "r²SCAN+rVV10": [1.29, 2.15, -9.4, -5.5, -2.7], "optB88-vdW": [0.31, 1.49, -2.4, 0.3, 2.2], "RPBE": [0.58, 1.64, -4.0, -1.0, 1.1], "bonds_at_the_saddle": "C–C 1.90 Å", "log10_prefactor": 13.4}, {"step": "CO* → CO(g)", "times": "4", "rev-vdW-DF2": [1.79, 1.79, -2.8, 0.4, 2.6], "r²SCAN+rVV10": [1.69, 1.69, -1.8, 1.2, 3.3], "optB88-vdW": [1.71, 1.71, -2.0, 1.0, 3.2], "RPBE": [1.22, 1.22, 3.2, 5.3, 6.8], "log10_prefactor": 16.1}, {"step": "CH* → C* + H*", "times": "3", "rev-vdW-DF2": [0.28, 1.03, 3.3, 5.1, 6.3], "r²SCAN+rVV10": [0.4, 1.22, 1.3, 3.4, 4.9], "optB88-vdW": [0.33, 1.09, 2.7, 4.5, 5.9], "RPBE": [0.44, 1.2, 1.6, 3.6, 5.1], "bonds_at_the_saddle": "C–H 1.66 Å", "log10_prefactor": 14.2}, {"step": "CH* + H* → CH2*", "times": "7/3", "rev-vdW-DF2": [0.38, 0.57, 7.3, 8.4, 9.1], "r²SCAN+rVV10": [0.24, 0.61, 6.9, 8.0, 8.8], "optB88-vdW": [0.37, 0.59, 7.1, 8.2, 9.0], "RPBE": [0.31, 0.56, 7.4, 8.4, 9.2], "bonds_at_the_saddle": "C–H 1.58 Å", "log10_prefactor": 13.4}, {"step": "CH2* + H* → CH3*", "times": "13/3", "rev-vdW-DF2": [-0.1, 0.55, 7.5, 8.6, 9.4], "r²SCAN+rVV10": [-0.29, 0.56, 7.5, 8.6, 9.3], "optB88-vdW": [-0.14, 0.55, 7.5, 8.6, 9.4], "RPBE": [-0.22, 0.55, 7.6, 8.7, 9.4], "bonds_at_the_saddle": "C–H 1.71 Å", "log10_prefactor": 13.5}, {"step": "CH3* + H* → CH4*", "times": "13/3", "rev-vdW-DF2": [0.22, 1.1, 2.5, 4.6, 6.1], "r²SCAN+rVV10": [0.35, 1.29, 0.4, 2.9, 4.7], "optB88-vdW": [0.06, 1.04, 3.2, 5.2, 6.6], "RPBE": [-0.34, 0.93, 4.4, 6.2, 7.5], "bonds_at_the_saddle": "C–H 1.57 Å", "log10_prefactor": 14.3}, {"step": "CH4* → CH4(g)", "times": "13/3", "rev-vdW-DF2": [0.13, 0.13, 11.5, 11.5, 11.5], "r²SCAN+rVV10": [0.16, 0.16, 11.1, 11.2, 11.2], "optB88-vdW": [0.17, 0.17, 11.0, 11.1, 11.2], "RPBE": [-0.06, 0.0, 13.0, 13.1, 12.9], "log10_prefactor": 12.6}, {"step": "Co* → Co(s)", "reaction_energy_eV": {"rev-vdW-DF2": -1.03, "r²SCAN+rVV10": -0.95, "optB88-vdW": -0.98, "RPBE": -0.94}}]}, {"dose": "(CH3)2NNH2", "sum": "5/3 (CH3)2NNH2(g) + 35/3 C* → 5/3 CH3NCH2(g) + 5/3 HCN(g) + 10/3 CHCC*", "steps": [{"step": "(CH3)2NNH2(g) → (CH3)2NNH2*", "times": "5/3", "rev-vdW-DF2": [-1.32, 0.0, 5.0, 5.0, 4.9], "r²SCAN+rVV10": [-1.51, 0.0, 5.0, 5.0, 4.9], "optB88-vdW": [-1.35, 0.0, 5.0, 5.0, 4.9], "RPBE": [-0.09, 0.0, 0.5, 0.5, 0.6]}, {"step": "(CH3)2NNH2* → CH3N(CH2)NH2* + H*", "times": "5/3", "rev-vdW-DF2": [-0.16, 0.79, 5.8, 7.0, 7.9], "r²SCAN+rVV10": [-0.15, 0.89, 4.7, 6.1, 7.1], "optB88-vdW": [-0.04, 0.89, 4.7, 6.1, 7.1], "RPBE": [0.13, 1.0, 3.5, 5.2, 6.3], "bonds_at_the_saddle": "C–H 1.50 Å", "log10_prefactor": 13.9}, {"step": "CH3N(CH2)NH2* → CH3N(CH)NH2* + H*", "times": "5/3", "rev-vdW-DF2": [-0.12, 0.51, 9.1, 9.9, 10.4], "r²SCAN+rVV10": [-0.09, 0.59, 8.3, 9.2, 9.8], "optB88-vdW": [-0.04, 0.6, 8.2, 9.1, 9.7], "RPBE": [-0.02, 0.61, 8.1, 9.0, 9.7], "bonds_at_the_saddle": "C–H 1.63 Å", "log10_prefactor": 14.3}, {"step": "CH3N(CH)NH2* → CH3NCH* + NH2*", "times": "5/3", "rev-vdW-DF2": [-1.55, 0.43, 9.4, 10.1, 10.6], "r²SCAN+rVV10": [-1.66, 0.62, 7.4, 8.4, 9.2], "optB88-vdW": [-1.62, 0.34, 10.3, 10.8, 11.2], "RPBE": [-1.59, 0.4, 9.7, 10.4, 10.9], "bonds_at_the_saddle": "N–N 1.87 Å", "log10_prefactor": 13.9}, {"step": "NH2* → NH* + H*", "times": "5/3", "rev-vdW-DF2": [-0.47, 0.68, 7.5, 8.5, 9.1], "r²SCAN+rVV10": [-0.31, 0.76, 6.7, 7.8, 8.5], "optB88-vdW": [-0.42, 0.76, 6.6, 7.7, 8.5], "RPBE": [-0.29, 0.81, 6.1, 7.3, 8.1], "bonds_at_the_saddle": "N–H 1.35 Å", "log10_prefactor": 14.4}, {"step": "NH* → H* + N*", "times": "5/3", "rev-vdW-DF2": [0.06, 1.19, 2.1, 4.1, 5.5], "r²SCAN+rVV10": [0.38, 1.5, -1.3, 1.3, 3.1], "optB88-vdW": [0.1, 1.23, 1.6, 3.6, 5.1], "RPBE": [0.2, 1.3, 0.8, 3.0, 4.6], "bonds_at_the_saddle": "N–H 1.49 Å", "log10_prefactor": 14.5}, {"step": "CH3NCH* + H* → CH3NCH2*", "times": "5/3", "rev-vdW-DF2": [0.39, 0.57, 6.9, 8.0, 8.8], "r²SCAN+rVV10": [0.3, 0.55, 7.1, 8.1, 8.9], "optB88-vdW": [0.38, 0.58, 6.7, 7.9, 8.6], "RPBE": [0.37, 0.58, 6.8, 7.9, 8.7], "bonds_at_the_saddle": "C–H 1.52 Å", "log10_prefactor": 13.0}, {"step": "CH3NCH2* → CH3NCH2(g)", "times": "5/3", "rev-vdW-DF2": [1.5, 1.5, 2.2, 4.9, 6.8], "r²SCAN+rVV10": [1.68, 1.68, 0.2, 3.3, 5.4], "optB88-vdW": [1.4, 1.4, 3.3, 5.8, 7.5], "RPBE": [0.33, 0.33, 13.0, 13.1, 13.1], "log10_prefactor": 18.0}, {"step": "C* + H* → CH*", "times": "10/3", "rev-vdW-DF2": [-0.28, 0.75, 5.6, 7.0, 8.0], "r²SCAN+rVV10": [-0.4, 0.82, 4.9, 6.4, 7.5], "optB88-vdW": [-0.33, 0.76, 5.5, 7.0, 8.0], "RPBE": [-0.44, 0.75, 5.6, 7.0, 8.0], "bonds_at_the_saddle": "C–H 1.66 Å", "log10_prefactor": 13.7}, {"step": "2 C* → C2*", "times": "10/3", "rev-vdW-DF2": [-0.29, 1.16, 1.1, 3.2, 4.8], "r²SCAN+rVV10": [-1.29, 0.87, 4.3, 5.9, 7.0], "optB88-vdW": [-0.31, 1.18, 0.9, 3.1, 4.6], "RPBE": [-0.58, 1.06, 2.2, 4.2, 5.5], "bonds_at_the_saddle": "C–C 1.90 Å", "log10_prefactor": 13.5}, {"step": "C2* + CH* → CHCC*", "times": "10/3", "rev-vdW-DF2": [-0.15, 0.91, 3.1, 4.8, 6.0], "r²SCAN+rVV10": [-0.31, 0.83, 3.9, 5.5, 6.6], "optB88-vdW": [-0.1, 0.93, 2.9, 4.6, 5.9], "RPBE": [-0.17, 0.92, 3.0, 4.7, 5.9], "bonds_at_the_saddle": "C–C 2.19 Å", "log10_prefactor": 12.8}, {"step": "C* + N* → CN*", "times": "5/3", "rev-vdW-DF2": [-0.22, -3.7, -0.7, 1.4], "r²SCAN+rVV10": [-1.23, 1.17, 1.2, 3.4, 4.9], "optB88-vdW": [-0.25, 1.64, -3.8, -0.8, 1.4], "RPBE": [-0.56, 1.47, -2.0, 0.7, 2.6], "bonds_at_the_saddle": "C–N 1.82 Å", "log10_prefactor": 13.6}, {"step": "CN* + H* → HCN*", "times": "5/3", "rev-vdW-DF2": [-0.03, 0.89, 4.2, 5.9, 7.0], "r²SCAN+rVV10": [0.04, 1.07, 2.4, 4.3, 5.7], "optB88-vdW": [-0.03, 0.91, 4.0, 5.7, 6.9], "RPBE": [-0.04, 0.91, 4.0, 5.7, 6.9], "bonds_at_the_saddle": "C–H 1.60 Å", "log10_prefactor": 13.7}, {"step": "HCN* → HCN(g)", "times": "5/3", "rev-vdW-DF2": [1.91, 1.91, -3.1, 0.4, 2.8], "r²SCAN+rVV10": [2.08, 2.08, -4.9, -1.1, 1.5], "optB88-vdW": [1.76, 1.76, -1.4, 1.7, 3.9], "RPBE": [1.01, 1.01, 6.5, 8.3, 9.5], "log10_prefactor": 17.2}]}]}, "competing_reactions": {"fastest_steps_of_each_reactant_and_ligand": {"Co(acac)2*": [{"step": "Co(acac)2* → Co(CH3C(O)CHC(CH2)O)(acac)* + H*", "values": "as above"}, {"step": "Co(acac)2* → Co(acac)* + acac*", "note": "Its top isn't a converged saddle, but is held where a learned potential's was.", "rev-vdW-DF2": [0.16, 0.1, 2.2, 3.7], "r²SCAN+rVV10": [-0.04, 0.97, 2.6, 4.3, 5.5], "optB88-vdW": [0.28, 1.38, -1.8, 0.7, 2.4], "RPBE": [0.0, 1.44, -2.4, 0.2, 2.0], "log10_prefactor": 12.8}, {"step": "Co(acac)2* + H* → Co(acac)* + Hacac*", "note": "Its top isn't a converged saddle, but is held where a learned potential's was.", "rev-vdW-DF2": [0.85, -3.3, -0.1, 2.2], "r²SCAN+rVV10": [0.94, 1.54, -2.3, 0.8, 2.9], "optB88-vdW": [0.96, 1.66, -3.6, -0.4, 1.9], "RPBE": [0.6, 1.37, -0.5, 2.2, 4.1], "log10_prefactor": 14.3}, {"step": "Co(acac)2* → Co(acac)2(g)", "rev-vdW-DF2": [2.58, 2.58, -6.7, -1.8, 1.6], "r²SCAN+rVV10": [2.63, 2.63, -7.2, -2.3, 1.2], "optB88-vdW": [2.51, 2.51, -6.0, -1.3, 2.0], "RPBE": [-1.26, 0.0, 13.0, 13.1, 13.1], "log10_prefactor": 20.8}], "(CH3)2NNH2*": [{"step": "(CH3)2NNH2* → CH3N(CH2)NH2* + H*", "values": "as above"}, {"step": "(CH3)2NNH2* → (CH3)2NNH2(g)", "rev-vdW-DF2": [1.32, 1.32, 4.5, 6.8, 8.3], "r²SCAN+rVV10": [1.51, 1.51, 2.5, 5.1, 6.9], "optB88-vdW": [1.35, 1.35, 4.2, 6.5, 8.1], "RPBE": [0.09, 0.09, 13.0, 13.1, 13.1], "log10_prefactor": 18.3}], "acac*": [{"step": "acac* → CH3C(O)CHC(CH2)O* + H*", "rev-vdW-DF2": [-0.12, 0.85, 5.8, 7.1, 8.1], "r²SCAN+rVV10": [-0.06, 0.93, 4.9, 6.4, 7.5], "optB88-vdW": [0.0, 0.94, 4.8, 6.3, 7.4], "RPBE": [0.15, 1.02, 3.9, 5.6, 6.8], "bonds_at_the_saddle": "C–H 1.54 Å", "log10_prefactor": 14.6}]}, "the_precursor_alone": {"about": "One dose and purge of the precursor on the clean face at 400 °C, in rev-vdW-DF2's simulation.", "gases_given_off_less_taken_up_per_nm2": {"H2(g)": 16, "CO(g)": 9.0, "Co(acac)2(g)": -2.3, "CO2(g)": 0.14}, "left_on_each_nm2": {"C*": 14}, "one_of_its_routes": "Co(acac)2(g) → Co(s) + 4 CO(g) + 7 H2(g) + 6 C*", "steps": [{"step": "Co(acac)2(g) → Co(acac)2*", "values": "as above"}, {"step": "Co(acac)2* → Co(CH3C(O)CHC(CH2)O)(acac)* + H*", "values": "as above"}, {"step": "Co(CH3C(O)CHC(CH2)O)(acac)* → Co(acac)* + CH3C(O)CHC(CH2)O*", "values": "as above"}, {"step": "Co(acac)* → Co(CH3C(O)CHC(CH2)O)* + H*", "values": "as above"}, {"step": "Co(CH3C(O)CHC(CH2)O)* → Co* + CH3C(O)CHC(CH2)O*", "values": "as above"}, {"step": "CH3C(O)CHC(CH2)O* → CH2C(O)CHC(CH2)O* + H*", "times": "2", "values": "as above"}, {"step": "CH2C(O)CHC(CH2)O* → CH2C(O)CHC(CH)O* + H*", "times": "2", "values": "as above"}, {"step": "CH2C(O)CHC(CH)O* → CH2C(O)CHC(C)O* + H*", "times": "2", "values": "as above"}, {"step": "CH2C(O)CHC(C)O* → CC(O)CHCO* + CH2*", "times": "2", "values": "as above"}, {"step": "CC(O)CHCO* → OCCHCO* + C*", "times": "2", "values": "as above"}, {"step": "OCCHCO* → CHCO* + CO*", "times": "2", "values": "as above"}, {"step": "CHCO* → CO* + CH*", "times": "2", "values": "as above"}, {"step": "CO* → CO(g)", "times": "4", "values": "as above"}, {"step": "CH2* → CH* + H*", "times": "2", "rev-vdW-DF2": [-0.38, 0.19, 11.6, 11.9, 12.1], "r²SCAN+rVV10": [-0.24, 0.37, 9.7, 10.3, 10.7], "optB88-vdW": [-0.37, 0.22, 11.3, 11.6, 11.8], "RPBE": [-0.31, 0.25, 11.0, 11.4, 11.6], "bonds_at_the_saddle": "C–H 1.58 Å", "log10_prefactor": 13.5}, {"step": "CH* → C* + H*", "times": "4", "values": "as above"}, {"step": "2 H* → H2*, with no saddle by assumption", "times": "7", "note": "Many starts of H2* fell apart as they relaxed on the learned potential PET-MAD, so the simulation lets it split and rejoin with no saddle, beside any path that has one. DFT didn't test that.", "reaction_energy_eV": {"rev-vdW-DF2": 0.81, "r²SCAN+rVV10": 0.94, "optB88-vdW": 0.78, "RPBE": 0.78}}, {"step": "H2* → H2(g)", "times": "7", "rev-vdW-DF2": [0.29, 0.29, 11.6, 12.0, 12.3], "r²SCAN+rVV10": [0.34, 0.34, 11.0, 11.6, 11.9], "optB88-vdW": [0.22, 0.22, 12.4, 12.7, 12.9], "RPBE": [0.02, 0.02, 13.0, 13.1, 13.1], "log10_prefactor": 14.6}, {"step": "Co* → Co(s)", "values": "as above"}]}, "by_thermodynamics": {"about": "Each reactant's most favourable overall reaction by itself or with the film, whatever its rate, among the calculated solids and this network's gases, by rev-vdW-DF2's free energy at 300 °C.", "Co(acac)2": {"reaction": "Co(acac)2(g) → Co(s) + 9/2 C(s) + 2 CO2(g) + 7/2 CH4(g)", "electronic energy, and free energy at 200, 300 and 400 °C with each gas at 1 bar, in eV": {"rev-vdW-DF2": [-2.98, -6.06, -6.64, -7.2], "r²SCAN+rVV10": [-2.51, -5.58, -6.16, -6.72], "optB88-vdW": [-2.88, -5.96, -6.53, -7.1], "RPBE": [-3.25, -6.33, -6.91, -7.47]}, "agreement": "The functionals agree on the sign at 300 °C, where they differ by up to 0.75 eV, or 11% of its mean size."}, "(CH3)2NNH2": {"reaction": "(CH3)2NNH2(g) → N2(g) + 2 CH4(g)", "electronic energy, and free energy at 200, 300 and 400 °C with each gas at 1 bar, in eV": {"rev-vdW-DF2": [-1.71, -3.26, -3.54, -3.81], "r²SCAN+rVV10": [-1.76, -3.32, -3.59, -3.87], "optB88-vdW": [-1.83, -3.38, -3.66, -3.94], "RPBE": [-2.3, -3.86, -4.13, -4.41]}, "agreement": "The functionals agree on the sign at 300 °C, where they differ by up to 0.59 eV, or 16% of its mean size."}}, "decomposition_in_the_gas": {"method": "Single points in Gaussian bases in our DFT code, on PBE0-D3(BJ) structures, for the single steps that a search with the learned potential OrbMol-v2 found likeliest. Saddles have transition-state theory's rates, and bonds that break without one a ceiling, from rejoining at every collision. The rates are for 10 Pa of the vapour in 100 Pa of N2, and are forward ones alone, so less is lost where the products rejoin. Surfaces, chains and routes of several steps aren't counted, and can be far faster. Against 5 measured rates of silanes' and aluminium alkyls' eliminations at high pressure, the rates were off by a mean factor of 18.1 in ωB97M-V, 19.8 in PBE0-D3(BJ) and 86.0 in r²SCAN-D4. As free-energy barriers, in ωB97M-V, 8 differences between them of over 0.2 eV (0.68 on average) were 29% off, and 100% had the right sign. So ωB97M-V missed our pass mark (tenfold, with differences under 50% off and 85% right in sign). No transition metal's rate was checked, nor the slowing at low pressure. These rates aren't in the simulation.", "Co(acac)2": {"fastest_at_400_°C": "Co(acac)2 → Co(acac)(CH3) + CH3C(O)CHCO", "log10 of a ceiling on the calculated channels' forward rate per second at 200, 300 and 400 °C": {"ωB97M-V": [-13.3, -8.4, -4.9], "PBE0-D3(BJ)": [-13.6, -8.6, -5.1], "r²SCAN-D4": [-11.6, -6.2, -3.0], "ωB97M(2)": [-12.9, -8.0, -4.6]}}, "(CH3)2NNH2": {"fastest_at_400_°C": "(CH3)2NNH2 → N(CH3)2 + NH2", "log10 of a ceiling on the calculated channels' forward rate per second at 200, 300 and 400 °C": {"ωB97M-V": [-9.6, -4.9, -1.7], "PBE0-D3(BJ)": [-8.5, -4.0, -1.1], "r²SCAN-D4": [-6.3, -2.5, 0.1], "ωB97M(2)": [-10.2, -5.3, -2.0], "CCSD(T)": [-9.4, -4.7, -1.6]}}}}, "simulated_growth": {"about": "Simulated every 25 °C. Growth is the metal's atoms a nm² in the last cycle, and counts from 0.15. It's unlimited, as in chemical vapour deposition, if it's over 30 or if a dose of the precursor by itself still deposits over a quarter as much after 200 to 1,900 s of it, on the shared steps, which lack any traps or routes that this cycle's add. That deposit may then still be changing, by tenfold or more. What one reactant deposits otherwise is named at about that share, and etching is a net loss of the metal. Such rates assume an endless supply of gas. Self-limited growth needn't be saturated, since the cycle may clear the residues that stop a reactant by itself. A window is where growth is self-limited, the metal's share of the deposit is within 9 at.% of the film's, the precursor doesn't go on depositing with its residues, and no foreign solid is named. One is named only if it's favoured at the end of every dose (in unlimited growth, of the precursor's), among the elements and the incomplete set of compounds, nearly all binary, that were calculated. The face also has to hold over one atom a nm² of each of its foreign elements, even if only in whole ligands, so a solid may be favoured within a window too. Of several, the one that gains most for each of its atoms is named, though another may be more stable. Where the cycles swing, and no solid passes that test in all of them, one that passes it in over half of them is named. All four functionals put every checked deposition from a halide, a carbonyl or RuO4 too far uphill, by about half of its enthalpy's mean size, so a lack of growth, or etching, may be false even where they agree.", "doubt": "With no Hubbard U, rev-vdW-DF2 forms CoO from its elements with a static energy of -1.58 eV, 32% less in size than r²SCAN+rVV10's -2.33, so it may miss an oxide. The precursor's carbon has no sink in the model's main runs, so any that stays shuts the face, and limits the growth by assumption. A lack of deposition by the precursor alone, or a window's upper end, is therefore no sign that it's stable. In the other limit, if its carbon can also become graphite with no barrier, which may be too easy, the precursor alone first goes on depositing at 150 °C in rev-vdW-DF2. Only bare C atoms and chains become graphite, so any other fragments can jam the face, and delay that by over 100 K. Each functional takes free Co(acac)2 at its own lowest spin, with 1 unpaired electron in rev-vdW-DF2, but 3 in r²SCAN+rVV10. On the face they all began from rev-vdW-DF2's spin, so one that favours another may bind it too weakly, by up to several tenths of an eV. Near or below the simulated amounts of C*, DFT's layers rebuild the face or react, so their saturation is unsure, and a real face may go on reacting.", "rev-vdW-DF2": {"outcomes": {"50 to 650 °C": "no growth of Co, with solid C favoured"}, "°C": [100, 150, 200, 250, 300, 350, 400], "Co in a cycle": [0, 0, 0, 0, 0, 0, 0], "Co from the precursor alone, with no sink for its carbon": [0, 0, 0, 0, 0, 0, 0], "Co from the precursor alone, if its residues can form solids, and its carbon graphite, with no barrier": [0, 0.22, 7.0, 100, 940, 5800, 26000], "C left in broken ligands by its first dose": [12, 12, 14, 14, 14, 14, 14], "at_400_°C_where_the_cycles_give_no_growth": {"left_on_each_nm2": {"C*": 14, "N*": 0.062}}}, "r²SCAN+rVV10": {"outcomes": {"50 to 650 °C": "no growth of Co, with solid C favoured"}, "°C": [100, 150, 200, 250, 300, 350, 400], "Co in a cycle": [0, 0, 0, 0, 0, 0, 0], "Co from the precursor alone, with no sink for its carbon": [0, 0, 0, 0, 0, 0, 0], "Co from the precursor alone, if its residues can form solids, and its carbon graphite, with no barrier": [0, 0.0071, 0.5, 5.6, 33, 21, 8.0], "where_the_layer_swings_from_cycle_to_cycle_so_that_the_last_ones'_mean_is_given": "300 and 400 to 450 °C", "C left in broken ligands by its first dose": [12, 12, 13, 12, 12, 11, 9.0], "at_400_°C_where_the_cycles_give_no_growth": {"left_on_each_nm2": {"C2*": 2.8, "CHCC*": 1.7, "C*": 1.1}}}, "optB88-vdW": {"outcomes": {"50 to 650 °C": "no growth of Co, with solid C favoured"}, "°C": [100, 150, 200, 250, 300, 350, 400], "Co in a cycle": [0, 0, 0, 0, 0, 0, 0], "Co from the precursor alone, with no sink for its carbon": [0, 0, 0, 0, 0, 0, 0], "Co from the precursor alone, if its residues can form solids, and its carbon graphite, with no barrier": [0.017, 0.68, 18, 220, 1300, 1200, 58], "C left in broken ligands by its first dose": [11, 11, 14, 14, 13, 13, 14], "at_400_°C_where_the_cycles_give_no_growth": {"left_on_each_nm2": {"C*": 14, "N*": 0.18, "C2*": 0.067}, "most_limiting_step": "None was confirmed. Making CH* + N* → HCN* ten times faster both ways raises the growth a few cycles later from 7.4e-05 to 0.00028, the most of 25 tried that pile up no residue, but that gain fades. Over the last 20 of 200 more cycles the mean growth is 5.2e-05 with that haste, and 4e-05 without. No other step was followed so long."}}, "RPBE": {"outcomes": {"50 to 650 °C": "no growth of Co"}, "°C": [100, 150, 200, 250, 300, 350, 400], "Co in a cycle": [0, 0, 0, 0, 0, 0, 0], "Co from the precursor alone, with no sink for its carbon": [0, 0, 0, 0, 0, 0, 0], "Co from the precursor alone, if its residues can form solids, and its carbon graphite, with no barrier": [0, 0, 0, 0, 0, 0, 0], "C left in broken ligands by its first dose": [0, 0, 0, 0, 0, 0, 0], "at_400_°C_where_the_cycles_give_no_growth": {"left_on_each_nm2": {}}}, "rev-vdW-DF2, if every adsorbate crowds every other": {"50 to 650 °C": "no growth of Co, with solid C favoured"}}, "one_simulated_cycle": {"about": "Cycle 100 of rev-vdW-DF2's simulation at 400 °C, on each nm². Only the largest amounts are given.", "doses": [{"dose": "Co(acac)2", "gases_given_off_less_taken_up": {}, "left_after_its_purge": {"C*": 14, "N*": 0.062}}, {"dose": "(CH3)2NNH2", "gases_given_off_less_taken_up": {}, "left_after_its_purge": {"C*": 14, "N*": 0.062}}]}, "simulated_window_up_to_400_°C": {"rev-vdW-DF2": "none", "r²SCAN+rVV10": "none", "optB88-vdW": "none", "RPBE": "none", "agreement": "No functional has one.", "rev-vdW-DF2, if every adsorbate crowds every other": "none", "rev-vdW-DF2, if the steps whose tops weren't found have no barrier": "none"}}